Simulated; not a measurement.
{"formula": "NiIrO4", "space_group": "P2/c", "property": "altermagnetism and spin splitting", "method": {"name": "r²SCAN+U (U = 2.4 eV on Ni)", "program": "dft", "known_error": "Its classing of a given order agreed with a second analysis for all 137 antiferromagnets in our tests, so it is as sure as the calculated order and structure."}, "notes": ["The values leave out spin–orbit coupling.", "The remaining notes are on the crystal's structure and ground state.", "The ground state's two gaps alone don't show whether spin–orbit coupling has inverted the bands.", "The magnetic orders were compared without spin–orbit coupling, which is strong on Ir, and can change which is lowest.", "r²SCAN+U can choose the wrong magnetic order, or give one to a crystal that really has none."], "caution": "The crystal's structure or ground state is in some doubt; see the notes after the results.", "structure": {"cell": {"a": 4.424, "b": 5.559, "c": 5.026, "beta": 91.23}, "sites": [["Ni", "2e", 0, 0.1499, 0.25], ["Ir", "2f", 0.5, 0.6599, 0.25], ["O", "4g", 0.2407, 0.1172, 0.5914], ["O", "4g", 0.2712, 0.3916, 0.0707]], "relaxed_in": "r²SCAN+U (U = 2.4 eV on Ni)", "starting_structure": "a calculated one from the Open Quantum Materials Database"}, "values": {"is_altermagnet": false, "largest_spin_moment_within_a_sphere_μB": 1.52}, "ground_state": {"method": "r²SCAN+U", "program": "dft", "energy_above_hull_meV_per_atom": 39, "magnetic_order": "antiferromagnetic"}, "notes_on_the_results": {"notes": ["In the calculated order, spins are parallel out to 3.02 Å, and opposed in all of the Ir–Ir pairs at 3.08 Å and in all of the Ir–Ni pairs at 3.48 Å. The real crystal's pattern can be another.", "It isn't an altermagnet, since a translation takes one spin's atoms to the other's, which makes the two spins' bands the same at every k-point. None of the orders that were searched is one.", "The remaining notes are on the crystal's structure and ground state.", "The crystal's relaxation began in space group P-1 with 12 atoms in the primitive cell, and ended within 0.03 Å of the higher symmetry of space group P2/c.", "The crystal lies 39 meV per atom above another structure of this formula, one from OQMD in space group Cmmm.", "The crystal has moments on Ir, which has no U, and in our tests on such compounds so narrow a gap in r²SCAN+U was typically a seventh of HSE06's."]}}